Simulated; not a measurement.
{"formula": "Mg5Rh", "space_group": "C2/m", "property": "surface energy and work function", "of": {"face": "(0 0 1)", "termination": "half a plane of Mg, with Mg at 1.38 Å and Mg at 2.41 Å beneath it as cut"}, "method": {"name": "r²SCAN on a slab", "program": "dft", "known_error": "In our r²SCAN tests, work functions were 0.2 eV too low on average and up to 0.7 (37 faces of 16 crystals), and five elements' mean surface energies within 21% of measurement; compounds' are untested."}, "notes": ["The surface stress is rough: in our test on one face of a metal, it went from 0.8 to 1.9 N/m with the mesh and the thickness.", "The cut leaves half of one plane on each side, and a face that ends in a whole plane can have very different values.", "The cut breaks 40.4 Mg–Mg (2.98 to 3.39 Å) bonds per nm², for the two new faces together.", "The slab is bare and stoichiometric. A learned potential (PET-OMat) chose its cut and starting positions, from which r²SCAN relaxed it. A reconstruction may have been missed, and no other thickness was tried."], "caution": "The crystal's structure or ground state is in some doubt; see the notes after the results.", "values": {"surface_energy_J_per_m2": 0.75, "work_function_eV": 3.62, "tensile_surface_stress_averaged_over_directions_N_per_m": 0.9, "outer_atoms_move_out_from_slab_middle_A": {"Mg": 0.07}}, "structure": {"cell": {"a": 10.665, "b": 3.252, "c": 7.167, "beta": 110.28}, "sites": [["Mg", "2a", 0, 0, 0], ["Mg", "4i", 0.3385, 0, 0.2057], ["Mg", "4i", 0.357, 0, 0.6409], ["Rh", "2c", 0, 0, 0.5]], "relaxed_in": "r²SCAN", "starting_structure": "a calculated one from the Alexandria database", "slab": {"atoms": 24, "thickness_A": 13.4, "surface_cell": {"a": 3.25, "b": 10.66, "gamma": 90.0}}}, "ground_state": {"method": "r²SCAN", "program": "dft", "energy_above_hull_meV_per_atom": 42, "magnetic_order": "none"}, "notes_on_the_results": {"notes": ["Another cut of this face gives 0.79 J/m², as the mean of its two sides.", "The remaining notes are on the crystal's structure and ground state.", "Learned potentials relaxed some other structures of this formula and put them higher, and DFT didn't calculate them, so one may still be lower."]}, "run_times": {"this_property": ["The learned potential PET-OMat, first guess at the structure, which DFT may not use (6 atoms): 9 s on 4 vCPUs (AMD EPYC).", "The learned potential PET-OMat, screening and relaxations of candidate slabs, 3 runs (at most 112 atoms): from 28 s (1 face) to 4.9 min (14 faces) on 16 vCPUs (AMD EPYC), summing to 6.2 min.", "r²SCAN relaxation in a fixed cell, 5 runs (cell with vacuum): from 10 s (18 atoms, 72 k-points, 4 steps) to 54 s (36 atoms, 36 k-points, 4 steps) on 16 vCPUs, summing to 2.7 min.", "r²SCAN single point, 10 runs: from 11 s (6 atoms, 1,700 k-points) to 76 s (36 atoms, 68 k-points, cell with vacuum) on 16 vCPUs, summing to 6.0 min.", "Together these used 4.0 vCPU-hours.", "These runs were for 5 cuts of its faces together."]}}